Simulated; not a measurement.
{"formula": "Co(VO)2(PO4)2", "space_group": "P2_1/c", "property": "shifts of the vibrations at Γ with pressure", "method": {"name": "harmonic modes at Γ, from force constants by displacements in r²SCAN+U, in cells with 2% less and more volume, with the shape and atoms relaxed, in the same magnetic order", "program": "The DFT code, with our own scripts for the modes and their slopes", "known_error": "We haven't tested a magnet's slopes against measurement, but in 14 insulators without moments, half of 62 measured slopes, all under 10 cm⁻¹ per GPa, were met within 0.4."}, "notes": ["A Grüneisen parameter is −d ln ν/d ln V, and a slope is that times the frequency over the bulk modulus, both at zero pressure and 0 K.", "In our tests, two codes' Grüneisen parameters differed by up to 0.15 for lines above 170 cm⁻¹, and mostly by up to 0.4 for those from 90 to 150, and none under 90 was compared. For a line near 90 cm⁻¹ that pressure softens fast, they were −5.9 and −4.4.", "Polar modes are taken at their transverse frequencies.", "The magnetic order lowers the symmetry, and so splits some lines. Their means are given.", "The cell's angles change too, so the axes' changes needn't add up to the volume's.", "The remaining notes are on the crystal's structure and ground state.", "In our tests on oxides, the gap in r²SCAN with a U missed measured ones by 0.5 eV on average, and was about as often too wide as too narrow.", "r²SCAN+U can choose the wrong magnetic order, or give one to a crystal that really has none."], "structure": {"cell": {"a": 7.289, "b": 7.304, "c": 7.356, "beta": 119.97}, "sites": [["Co", "2a", 0, 0, 0], ["V", "4e", 0.2623, 0.2228, 0.4611], ["P", "4e", 0.252, 0.6234, 0.249], ["O", "4e", 0.0538, 0.7489, 0.1452], ["O", "4e", 0.2274, 0.0027, 0.9058], ["O", "4e", 0.2358, 0.1609, 0.2328], ["O", "4e", 0.2658, 0.5083, 0.0849], ["O", "4e", 0.4406, 0.7512, 0.3601]], "relaxed_in": "r²SCAN+U (U = 2.3 eV on Co and 1 eV on V)", "starting_structure": "a calculated one from the Materials Project"}, "values": {"highest_mode_slope_cm-1_per_GPa": 2.6, "highest_mode_gruneisen_parameter": 0.2, "least_gruneisen_parameter_of_modes_from_50_cm-1": null, "modes": [{"frequency_cm-1": 92, "symmetry": "Bg", "allowed_in": "Raman", "gruneisen_parameter": null, "slope_cm-1_per_GPa": null, "kinetic_energy_and_motion": "O 91%"}, {"frequency_cm-1": 121, "symmetry": "Au", "allowed_in": "infrared", "gruneisen_parameter": 0.4, "slope_cm-1_per_GPa": 0.5, "kinetic_energy_and_motion": "Co 50%, O 40%"}, {"frequency_cm-1": 122, "symmetry": "Ag", "allowed_in": "Raman", "gruneisen_parameter": 3.8, "slope_cm-1_per_GPa": 5.3, "kinetic_energy_and_motion": "O 89%"}, {"frequency_cm-1": 134, "symmetry": "Au", "allowed_in": "infrared", "gruneisen_parameter": 0.3, "slope_cm-1_per_GPa": 0.4, "kinetic_energy_and_motion": "Co 47%, O 40%"}, {"frequency_cm-1": 142, "symmetry": "Au", "allowed_in": "infrared", "gruneisen_parameter": 1.2, "slope_cm-1_per_GPa": 1.9, "kinetic_energy_and_motion": "O 49%, V 24%, Co 21%"}, {"frequency_cm-1": 147, "symmetry": "Bg", "allowed_in": "Raman", "gruneisen_parameter": 1.0, "slope_cm-1_per_GPa": 1.6, "kinetic_energy_and_motion": "O 68%, V 21%"}, {"frequency_cm-1": 150, "symmetry": "Bu", "allowed_in": "infrared", "gruneisen_parameter": 0.9, "slope_cm-1_per_GPa": 1.6, "kinetic_energy_and_motion": "O 51%, V 24%, Co 22%"}, {"frequency_cm-1": 152, "symmetry": "Ag", "allowed_in": "Raman", "gruneisen_parameter": 0.5, "slope_cm-1_per_GPa": 0.8, "kinetic_energy_and_motion": "O 55%, V 29%, P 16%"}, {"frequency_cm-1": 155, "symmetry": "Ag", "allowed_in": "Raman", "gruneisen_parameter": 1.0, "slope_cm-1_per_GPa": 1.8, "kinetic_energy_and_motion": "O 54%, V 38%"}, {"frequency_cm-1": 164, "symmetry": "Bu", "allowed_in": "infrared", "gruneisen_parameter": -0.1, "slope_cm-1_per_GPa": -0.3, "kinetic_energy_and_motion": "Co 51%, O 44%"}, {"frequency_cm-1": 182, "symmetry": "Bg", "allowed_in": "Raman", "gruneisen_parameter": 0.44, "slope_cm-1_per_GPa": 0.9, "kinetic_energy_and_motion": "O 84%"}, {"frequency_cm-1": 185, "symmetry": "Bu", "allowed_in": "infrared", "gruneisen_parameter": 0.33, "slope_cm-1_per_GPa": 0.7, "kinetic_energy_and_motion": "Co 69%, O 21%"}, {"frequency_cm-1": 188, "symmetry": "Au", "allowed_in": "infrared", "gruneisen_parameter": 0.95, "slope_cm-1_per_GPa": 2.0, "kinetic_energy_and_motion": "O 55%, Co 36%"}, {"frequency_cm-1": 191, "symmetry": "Ag", "allowed_in": "Raman", "gruneisen_parameter": 0.41, "slope_cm-1_per_GPa": 0.9, "kinetic_energy_and_motion": "O 50%, V 38%"}, {"frequency_cm-1": 203, "symmetry": "Bg", "allowed_in": "Raman", "gruneisen_parameter": 0.57, "slope_cm-1_per_GPa": 1.3, "kinetic_energy_and_motion": "O 66%, P 19%"}, {"frequency_cm-1": 214, "symmetry": "Bu", "allowed_in": "infrared", "gruneisen_parameter": 0.77, "slope_cm-1_per_GPa": 1.9, "kinetic_energy_and_motion": "O 74%, Co 21%"}, {"frequency_cm-1": 215, "symmetry": "Ag", "allowed_in": "Raman", "gruneisen_parameter": 0.57, "slope_cm-1_per_GPa": 1.4, "kinetic_energy_and_motion": "O 76%, P 19%"}, {"frequency_cm-1": 217, "symmetry": "Au", "allowed_in": "infrared", "gruneisen_parameter": 0.88, "slope_cm-1_per_GPa": 2.2, "kinetic_energy_and_motion": "O 71%"}, {"frequency_cm-1": 224, "symmetry": "Bu", "allowed_in": "infrared", "gruneisen_parameter": 0.77, "slope_cm-1_per_GPa": 2.0, "kinetic_energy_and_motion": "O 43%, Co 25%, V 22%"}, {"frequency_cm-1": 224, "symmetry": "Au", "allowed_in": "infrared", "gruneisen_parameter": 1.14, "slope_cm-1_per_GPa": 2.9, "kinetic_energy_and_motion": "O 48%, Co 39%"}, {"frequency_cm-1": 230, "symmetry": "Bg", "allowed_in": "Raman", "gruneisen_parameter": 2.58, "slope_cm-1_per_GPa": 6.8, "kinetic_energy_and_motion": "O 70%, V 27%"}, {"frequency_cm-1": 252, "symmetry": "Bg", "allowed_in": "Raman", "gruneisen_parameter": 0.81, "slope_cm-1_per_GPa": 2.3, "kinetic_energy_and_motion": "O 64%, V 32%"}, {"frequency_cm-1": 257, "symmetry": "Ag", "allowed_in": "Raman", "gruneisen_parameter": 1.06, "slope_cm-1_per_GPa": 3.1, "kinetic_energy_and_motion": "O 92%"}, {"frequency_cm-1": 258, "symmetry": "Au", "allowed_in": "infrared", "gruneisen_parameter": 1.63, "slope_cm-1_per_GPa": 4.8, "kinetic_energy_and_motion": "O 58%, V 20%, Co 18%"}, {"frequency_cm-1": 263, "symmetry": "Ag", "allowed_in": "Raman", "gruneisen_parameter": 0.61, "slope_cm-1_per_GPa": 1.8, "kinetic_energy_and_motion": "O 50%, V 48%"}, {"frequency_cm-1": 269, "symmetry": "Bu", "allowed_in": "infrared", "gruneisen_parameter": 0.7, "slope_cm-1_per_GPa": 2.1, "kinetic_energy_and_motion": "O 50%, Co 27%, V 15%"}, {"frequency_cm-1": 280, "symmetry": "Bg", "allowed_in": "Raman", "gruneisen_parameter": 1.03, "slope_cm-1_per_GPa": 3.3, "kinetic_energy_and_motion": "O 62%, V 26%"}, {"frequency_cm-1": 284, "symmetry": "Bu", "allowed_in": "infrared", "gruneisen_parameter": 0.58, "slope_cm-1_per_GPa": 1.9, "kinetic_energy_and_motion": "O 72%"}, {"frequency_cm-1": 290, "symmetry": "Au", "allowed_in": "infrared", "gruneisen_parameter": 0.77, "slope_cm-1_per_GPa": 2.5, "kinetic_energy_and_motion": "O 65%, V 21%"}, {"frequency_cm-1": 299, "symmetry": "Bu", "allowed_in": "infrared", "gruneisen_parameter": 0.06, "slope_cm-1_per_GPa": 0.2, "kinetic_energy_and_motion": "O 67%, V 24%"}, {"frequency_cm-1": 310, "symmetry": "Au", "allowed_in": "infrared", "gruneisen_parameter": 1.29, "slope_cm-1_per_GPa": 4.5, "kinetic_energy_and_motion": "O 83%"}, {"frequency_cm-1": 314, "symmetry": "Bg", "allowed_in": "Raman", "gruneisen_parameter": 1.34, "slope_cm-1_per_GPa": 4.8, "kinetic_energy_and_motion": "O 70%, P 17%"}, {"frequency_cm-1": 315, "symmetry": "Ag", "allowed_in": "Raman", "gruneisen_parameter": 0.45, "slope_cm-1_per_GPa": 1.6, "kinetic_energy_and_motion": "O 64%, P 19%, V 16%"}, {"frequency_cm-1": 315, "symmetry": "Au", "allowed_in": "infrared", "gruneisen_parameter": 1.15, "slope_cm-1_per_GPa": 4.1, "kinetic_energy_and_motion": "O 43%, V 40%"}, {"frequency_cm-1": 316, "symmetry": "Bu", "allowed_in": "infrared", "gruneisen_parameter": 0.78, "slope_cm-1_per_GPa": 2.8, "kinetic_energy_and_motion": "O 61%, V 22%"}, {"frequency_cm-1": 333, "symmetry": "Ag", "allowed_in": "Raman", "gruneisen_parameter": 0.53, "slope_cm-1_per_GPa": 2.0, "kinetic_energy_and_motion": "O 76%, V 21%"}, {"frequency_cm-1": 341, "symmetry": "Bu", "allowed_in": "infrared", "gruneisen_parameter": 0.31, "slope_cm-1_per_GPa": 1.2, "kinetic_energy_and_motion": "O 72%, V 18%"}, {"frequency_cm-1": 344, "symmetry": "Bg", "allowed_in": "Raman", "gruneisen_parameter": 0.19, "slope_cm-1_per_GPa": 0.7, "kinetic_energy_and_motion": "O 69%, V 30%"}, {"frequency_cm-1": 356, "symmetry": "Ag", "allowed_in": "Raman", "gruneisen_parameter": 0.98, "slope_cm-1_per_GPa": 4.0, "kinetic_energy_and_motion": "O 81%"}, {"frequency_cm-1": 359, "symmetry": "Bu", "allowed_in": "infrared", "gruneisen_parameter": 0.61, "slope_cm-1_per_GPa": 2.5, "kinetic_energy_and_motion": "O 69%, V 23%"}, {"frequency_cm-1": 361, "symmetry": "Au", "allowed_in": "infrared", "gruneisen_parameter": 0.8, "slope_cm-1_per_GPa": 3.3, "kinetic_energy_and_motion": "O 82%"}, {"frequency_cm-1": 365, "symmetry": "Bu", "allowed_in": "infrared", "gruneisen_parameter": 0.73, "slope_cm-1_per_GPa": 3.0, "kinetic_energy_and_motion": "O 86%"}, {"frequency_cm-1": 374, "symmetry": "Bg", "allowed_in": "Raman", "gruneisen_parameter": 0.98, "slope_cm-1_per_GPa": 4.2, "kinetic_energy_and_motion": "O 79%, V 17%"}, {"frequency_cm-1": 383, "symmetry": "Ag", "allowed_in": "Raman", "gruneisen_parameter": -0.06, "slope_cm-1_per_GPa": -0.3, "kinetic_energy_and_motion": "O 91%"}, {"frequency_cm-1": 384, "symmetry": "Au", "allowed_in": "infrared", "gruneisen_parameter": 0.55, "slope_cm-1_per_GPa": 2.4, "kinetic_energy_and_motion": "O 71%, Co 22%"}, {"frequency_cm-1": 401, "symmetry": "Bg", "allowed_in": "Raman", "gruneisen_parameter": 0.51, "slope_cm-1_per_GPa": 2.3, "kinetic_energy_and_motion": "O 54%, V 46%"}, {"frequency_cm-1": 406, "symmetry": "Bg", "allowed_in": "Raman", "gruneisen_parameter": 1.44, "slope_cm-1_per_GPa": 6.7, "kinetic_energy_and_motion": "O 81%"}, {"frequency_cm-1": 414, "symmetry": "Au", "allowed_in": "infrared", "gruneisen_parameter": 0.75, "slope_cm-1_per_GPa": 3.5, "kinetic_energy_and_motion": "V 56%, O 37%"}, {"frequency_cm-1": 415, "symmetry": "Ag", "allowed_in": "Raman", "gruneisen_parameter": 1.23, "slope_cm-1_per_GPa": 5.8, "kinetic_energy_and_motion": "O 73%, V 25%"}, {"frequency_cm-1": 417, "symmetry": "Bu", "allowed_in": "infrared", "gruneisen_parameter": 1.51, "slope_cm-1_per_GPa": 7.2, "kinetic_energy_and_motion": "O 71%, V 24%"}, {"frequency_cm-1": 442, "symmetry": "Au", "allowed_in": "infrared", "gruneisen_parameter": 1.21, "slope_cm-1_per_GPa": 6.0, "kinetic_energy_and_motion": "O 78%, V 17%"}, {"frequency_cm-1": 448, "symmetry": "Ag", "allowed_in": "Raman", "gruneisen_parameter": 0.4, "slope_cm-1_per_GPa": 2.0, "kinetic_energy_and_motion": "O 89%"}, {"frequency_cm-1": 463, "symmetry": "Au", "allowed_in": "infrared", "gruneisen_parameter": -0.01, "slope_cm-1_per_GPa": 0.0, "kinetic_energy_and_motion": "O 79%, P 16%"}, {"frequency_cm-1": 473, "symmetry": "Bg", "allowed_in": "Raman", "gruneisen_parameter": 0.22, "slope_cm-1_per_GPa": 1.2, "kinetic_energy_and_motion": "O 79%"}, {"frequency_cm-1": 488, "symmetry": "Bu", "allowed_in": "infrared", "gruneisen_parameter": 0.19, "slope_cm-1_per_GPa": 1.0, "kinetic_energy_and_motion": "O 79%"}, {"frequency_cm-1": 526, "symmetry": "Au", "allowed_in": "infrared", "gruneisen_parameter": 0.26, "slope_cm-1_per_GPa": 1.5, "kinetic_energy_and_motion": "O 66%, P 31%"}, {"frequency_cm-1": 559, "symmetry": "Bu", "allowed_in": "infrared", "gruneisen_parameter": 0.33, "slope_cm-1_per_GPa": 2.1, "kinetic_energy_and_motion": "O 58%, P 30%"}, {"frequency_cm-1": 561, "symmetry": "Bg", "allowed_in": "Raman", "gruneisen_parameter": 0.18, "slope_cm-1_per_GPa": 1.1, "kinetic_energy_and_motion": "O 69%, P 31%"}, {"frequency_cm-1": 569, "symmetry": "Ag", "allowed_in": "Raman", "gruneisen_parameter": 0.34, "slope_cm-1_per_GPa": 2.2, "kinetic_energy_and_motion": "O 64%, P 26%"}, {"frequency_cm-1": 605, "symmetry": "Bu", "allowed_in": "infrared", "gruneisen_parameter": 0.23, "slope_cm-1_per_GPa": 1.6, "kinetic_energy_and_motion": "O 62%, P 32%"}, {"frequency_cm-1": 605, "symmetry": "Ag", "allowed_in": "Raman", "gruneisen_parameter": 0.1, "slope_cm-1_per_GPa": 0.7, "kinetic_energy_and_motion": "O 61%, P 29%"}, {"frequency_cm-1": 614, "symmetry": "Ag", "allowed_in": "Raman", "gruneisen_parameter": 0.56, "slope_cm-1_per_GPa": 3.9, "kinetic_energy_and_motion": "O 68%, P 28%"}, {"frequency_cm-1": 617, "symmetry": "Bg", "allowed_in": "Raman", "gruneisen_parameter": 0.37, "slope_cm-1_per_GPa": 2.6, "kinetic_energy_and_motion": "O 71%, P 28%"}, {"frequency_cm-1": 619, "symmetry": "Au", "allowed_in": "infrared", "gruneisen_parameter": 0.36, "slope_cm-1_per_GPa": 2.5, "kinetic_energy_and_motion": "O 68%, P 30%"}, {"frequency_cm-1": 623, "symmetry": "Bu", "allowed_in": "infrared", "gruneisen_parameter": 0.46, "slope_cm-1_per_GPa": 3.2, "kinetic_energy_and_motion": "O 65%, P 25%"}, {"frequency_cm-1": 628, "symmetry": "Au", "allowed_in": "infrared", "gruneisen_parameter": 0.55, "slope_cm-1_per_GPa": 3.9, "kinetic_energy_and_motion": "O 62%, P 27%"}, {"frequency_cm-1": 642, "symmetry": "Bg", "allowed_in": "Raman", "gruneisen_parameter": 0.7, "slope_cm-1_per_GPa": 5.1, "kinetic_energy_and_motion": "O 65%, P 23%"}, {"frequency_cm-1": 796, "symmetry": "Ag", "allowed_in": "Raman", "gruneisen_parameter": -0.68, "slope_cm-1_per_GPa": -6.2, "kinetic_energy_and_motion": "O 80%, V 17%"}, {"frequency_cm-1": 798, "symmetry": "Bu", "allowed_in": "infrared", "gruneisen_parameter": -0.67, "slope_cm-1_per_GPa": -6.1, "kinetic_energy_and_motion": "O 81%, V 18%"}, {"frequency_cm-1": 892, "symmetry": "Bg", "allowed_in": "Raman", "gruneisen_parameter": 0.13, "slope_cm-1_per_GPa": 1.3, "kinetic_energy_and_motion": "O 69%, V 22%"}, {"frequency_cm-1": 897, "symmetry": "Au", "allowed_in": "infrared", "gruneisen_parameter": 0.08, "slope_cm-1_per_GPa": 0.8, "kinetic_energy_and_motion": "O 72%, V 22%"}, {"frequency_cm-1": 937, "symmetry": "Ag", "allowed_in": "Raman", "gruneisen_parameter": 0.85, "slope_cm-1_per_GPa": 9.0, "kinetic_energy_and_motion": "O 61%, P 38%; stretches P–O"}, {"frequency_cm-1": 947, "symmetry": "Au", "allowed_in": "infrared", "gruneisen_parameter": 0.77, "slope_cm-1_per_GPa": 8.3, "kinetic_energy_and_motion": "O 62%, P 38%; stretches P–O"}, {"frequency_cm-1": 964, "symmetry": "Bg", "allowed_in": "Raman", "gruneisen_parameter": 0.68, "slope_cm-1_per_GPa": 7.4, "kinetic_energy_and_motion": "O 74%, P 25%; stretches P–O"}, {"frequency_cm-1": 966, "symmetry": "Bu", "allowed_in": "infrared", "gruneisen_parameter": 0.71, "slope_cm-1_per_GPa": 7.7, "kinetic_energy_and_motion": "O 72%, P 28%; stretches P–O"}, {"frequency_cm-1": 981, "symmetry": "Bu", "allowed_in": "infrared", "gruneisen_parameter": 0.54, "slope_cm-1_per_GPa": 6.0, "kinetic_energy_and_motion": "O 64%, P 35%; stretches P–O"}, {"frequency_cm-1": 1002, "symmetry": "Ag", "allowed_in": "Raman", "gruneisen_parameter": 0.49, "slope_cm-1_per_GPa": 5.6, "kinetic_energy_and_motion": "O 76%, P 22%; stretches P–O"}, {"frequency_cm-1": 1021, "symmetry": "Au", "allowed_in": "infrared", "gruneisen_parameter": 0.44, "slope_cm-1_per_GPa": 5.1, "kinetic_energy_and_motion": "O 90%; stretches P–O"}, {"frequency_cm-1": 1027, "symmetry": "Bg", "allowed_in": "Raman", "gruneisen_parameter": 0.46, "slope_cm-1_per_GPa": 5.4, "kinetic_energy_and_motion": "O 66%, P 31%; stretches P–O"}, {"frequency_cm-1": 1064, "symmetry": "Au", "allowed_in": "infrared", "gruneisen_parameter": 0.25, "slope_cm-1_per_GPa": 3.0, "kinetic_energy_and_motion": "O 62%, P 37%; stretches P–O"}, {"frequency_cm-1": 1067, "symmetry": "Bu", "allowed_in": "infrared", "gruneisen_parameter": 0.23, "slope_cm-1_per_GPa": 2.7, "kinetic_energy_and_motion": "O 88%; stretches P–O"}, {"frequency_cm-1": 1068, "symmetry": "Ag", "allowed_in": "Raman", "gruneisen_parameter": 0.27, "slope_cm-1_per_GPa": 3.2, "kinetic_energy_and_motion": "O 63%, P 37%; stretches P–O"}, {"frequency_cm-1": 1072, "symmetry": "Bg", "allowed_in": "Raman", "gruneisen_parameter": 0.24, "slope_cm-1_per_GPa": 2.9, "kinetic_energy_and_motion": "O 86%; stretches P–O"}, {"frequency_cm-1": 1086, "symmetry": "Ag", "allowed_in": "Raman", "gruneisen_parameter": 0.21, "slope_cm-1_per_GPa": 2.6, "kinetic_energy_and_motion": "O 85%, P 15%; stretches P–O"}, {"frequency_cm-1": 1137, "symmetry": "Au", "allowed_in": "infrared", "gruneisen_parameter": 0.23, "slope_cm-1_per_GPa": 2.9, "kinetic_energy_and_motion": "O 74%, P 25%; stretches P–O"}, {"frequency_cm-1": 1147, "symmetry": "Bg", "allowed_in": "Raman", "gruneisen_parameter": 0.21, "slope_cm-1_per_GPa": 2.7, "kinetic_energy_and_motion": "O 66%, P 34%; stretches P–O"}, {"frequency_cm-1": 1164, "symmetry": "Bu", "allowed_in": "infrared", "gruneisen_parameter": 0.2, "slope_cm-1_per_GPa": 2.6, "kinetic_energy_and_motion": "O 65%, P 35%; stretches P–O"}], "bulk_modulus_GPa": 88, "percent_change_of_axes_for_1_percent_of_volume": {"a": 0.13, "b": 0.41, "c": 0.52}}, "ground_state": {"method": "r²SCAN+U", "program": "dft", "energy_above_hull_meV_per_atom": 0, "magnetic_order": "antiferromagnetic"}, "notes_on_the_results": {"notes": ["The line at 92 cm⁻¹ moves too unevenly on the two sides to have a single slope. Squeezing and stretching give Grüneisen parameters of 2.05 and 0.40. Any other figure for such a line is the mean of the two sides', and counts as no value.", "A separate calculation of its harmonic spectrum, by frozen waves, found no imaginary mode at its own wavevectors."]}, "run_times": {"this_property": ["r²SCAN+U relaxation in a fixed cell, 9 runs (60 atoms, 60 k-points, spin-polarised): from 3.5 min (3 steps) to 6.9 min (7 steps) on 16 vCPUs (AMD EPYC), summing to 44 min.", "r²SCAN+U finite-difference Γ-point phonons with their ground state, 3 runs (60 atoms, 24 k-points, spin-polarised): 2.1 to 4.4 h each on 16 vCPUs (Intel Xeon), summing to 8.8 h.", "Together these used 153 vCPU-hours."]}}